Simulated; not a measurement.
{"formula": "MgAl2O4", "space_group": "Fd-3m", "property": "a dopant's or impurity's charge states, levels and formation energy", "of": {"defect": "Pt on Al's site"}, "series": ["Guests on Al's site in MgAl2O4 (Fd-3m)", "Pt on Al's site in different crystals"], "results": {"r²SCAN": {"method": {"name": "r²SCAN supercell at one k-point, searched from several starting structures in PBEsol, corrected for its size, and set against HSE06's band edges", "program": "VASP 6.6.1 for the supercells and the alignment of the band edges, and our DFT code for the host's permittivities, gap in HSE06 and competing phases, with our own scripts for the search, the relaxations and the size correction", "known_error": "As it's run here, against 33 measured levels of 4d and 5d metals on a site (21 in Si or Ge), this method was 0.18 eV off on average, or 14% of the gap (35% at worst), and mostly too high, where guessing mid-gap is 26% off. Any that it didn't find in the gap (5) count as at its edge. That passed our mark. The tests of the method as it's run here weren't blind: the calculation, and our rules for which values count, were refined after results on those cases had been seen, though nothing was fitted to them. Formation energies were checked only for 8 interstitial 3d metals in Si, and were 0.43 eV (16%) from measured ones on average, and mostly too low.", "formation_energies": "They are VASP's, and aren't shifted to our DFT code's, since no repeat in that code gave one. Only one of the host's elements is set by our DFT code's formation energy of the host. VASP's PAW files here are lighter, and on 247 binary compounds such files' formation energies differed from our DFT code's by 2% on average, but by up to 0.6 eV an ion in oxides."}, "values": {"stable_charges": null, "transition_levels": null, "formation_energy_with_fermi_level_at_valence_band_top_eV": null, "formation_energy_with_fermi_level_in_mid_gap_eV": null}}, "HSE06": {"method": {"name": "HSE06 supercell at one k-point, with the atoms relaxed from where r²SCAN left them after a search in PBEsol, and also from where the other hybrid did, and corrected for its size", "program": "Our DFT code, after the semilocal runs in VASP 6.6.1, with our own scripts for the search, the relaxations and the size correction", "known_error": "As it's run here, against 33 measured levels of 4d and 5d metals on a site (21 in Si or Ge), this method was 0.12 eV off on average, or 10% of the gap (32% at worst), and mostly too high, where guessing mid-gap is 26% off. Any that it didn't find in the gap (6) count as at its edge. That passed our mark. The tests of the method as it's run here weren't blind: the calculation, and our rules for which values count, were refined after results on those cases had been seen, though nothing was fitted to them."}, "values": {"stable_charges": null, "transition_levels": null}}, "DD-RSH-CAM": {"method": {"name": "DD-RSH-CAM supercell at one k-point, with the atoms relaxed from where r²SCAN left them after a search in PBEsol, and corrected for its size", "program": "Our DFT code, after the semilocal runs in VASP 6.6.1, with our own scripts for the search, the relaxations and the size correction", "known_error": "As it's run here, against 31 measured levels of 4d and 5d metals on a site (21 in Si or Ge), this method was 0.17 eV off on average, or 13% of the gap (32% at worst), and mostly too high, where guessing mid-gap is 25% off. Any that it didn't find in the gap (6) count as at its edge. That passed our mark. It gave no value for 2 more. The tests of the method as it's run here weren't blind: the calculation, and our rules for which values count, were refined after results on those cases had been seen, though nothing was fitted to them."}, "values": {"stable_charges": null, "transition_levels": null}}}, "agreement": "No functional gave this defect settled charges or levels, so there are none to compare. At a charge of +3 their spins differ, with a net moment of 0 μB in r²SCAN, 2 μB in HSE06 and 2 μB in DD-RSH-CAM.", "explaining_quantities": {"about": "These are for the first supercell, and the charges that came out stable, except those whose energy is only an estimate. Each functional relaxes from the last one's structure, and stops once it's predicted to gain under 8 meV more (16 in r²SCAN, after its first step), so distances may be a few hundredths of an Å off its own minimum, or still the last one's. One k-point can split bonds that should be equal, by as much as 6% for a soft centre in a narrow gap, and so a splitting of that size doesn't show a real distortion. A guest's move off its site may be false too. Orbitals are Kohn–Sham ones at the supercell's one k-point, which misses the band edges, and count from that functional's own valence-band top with no correction for the cell's charge, so they aren't transition levels. The nearest atoms needn't all be bonded.", "host_band_edges_on_r²SCAN's_structure_with_the_mean_potentials_aligned": {"r²SCAN": {"valence_band_top_eV": 0.0, "conduction_band_bottom_eV": 6.2}, "HSE06": {"valence_band_top_eV": -0.86, "conduction_band_bottom_eV": 6.32}}, "r²SCAN": {"moments_and_shares": "within VASP's atomic spheres", "nearest_atoms_of_the_replaced_atom_Å": {"O": [1.92, 1.92, 1.92, 1.92, 1.92, 1.92]}, "by_charge": {"+2": {"is_settled": false, "nearest_atoms_Å": {"O": [1.99, 1.99, 1.99, 1.99, 2.0, 2.0]}, "guest_off_its_site_Å": 0.01, "largest_move_of_a_host_atom_Å": 0.1, "the_cell's_moment_μB": 1, "moment_on_the_guest_μB": 0.31, "highest_filled_orbital": {"eV": -0.11, "percent_on_the_guest": 0}, "lowest_empty_orbital": {"eV": -0.07, "percent_on_the_guest": 38}}, "+1": {"is_settled": false, "nearest_atoms_Å": {"O": [2.02, 2.02, 2.02, 2.02, 2.02, 2.02]}, "guest_off_its_site_Å": 0.0, "largest_move_of_a_host_atom_Å": 0.12, "the_cell's_moment_μB": 0, "highest_filled_orbital": {"eV": 0.16, "percent_on_the_guest": 45}, "lowest_empty_orbital": {"eV": 3.88, "percent_on_the_guest": 58}}, "0": {"is_settled": false, "nearest_atoms_Å": {"O": [2.05, 2.05, 2.05, 2.05, 2.25, 2.28]}, "guest_off_its_site_Å": 0.02, "largest_move_of_a_host_atom_Å": 0.36, "the_cell's_moment_μB": 1, "moment_on_the_guest_μB": 0.59, "highest_filled_orbital": {"eV": 2.79, "percent_on_the_guest": 56}, "lowest_empty_orbital": {"eV": 4.2, "percent_on_the_guest": 64}}, "-1": {"is_settled": false, "nearest_atoms_Å": {"O": [2.05, 2.05, 2.06, 2.06, 2.63, 2.64]}, "guest_off_its_site_Å": 0.01, "largest_move_of_a_host_atom_Å": 0.75, "the_cell's_moment_μB": 0, "highest_filled_orbital": {"eV": 2.81, "percent_on_the_guest": 66}, "lowest_empty_orbital": {"eV": 5.04, "percent_on_the_guest": 65}}, "-3": {"is_settled": false, "nearest_atoms_Å": {"O": [2.03, 2.04, 2.61], "Mg": [2.43, 2.48], "Al": [2.53]}, "guest_off_its_site_Å": 1.08, "largest_move_of_a_host_atom_Å": 0.72, "the_cell's_moment_μB": 0, "highest_filled_orbital": {"eV": 3.29, "percent_on_the_guest": 65}, "lowest_empty_orbital": {"eV": 7.12, "percent_on_the_guest": 19}}}}, "HSE06": {"moments_and_shares": "Hirshfeld's and Voronoi's, in our DFT code", "nearest_atoms_of_the_replaced_atom_Å": {"O": [1.92, 1.92, 1.92, 1.92, 1.92, 1.92]}, "by_charge": {"+1": {"is_settled": false, "nearest_atoms_Å": {"O": [1.99, 1.99, 1.99, 2.0, 2.0, 2.0]}, "guest_off_its_site_Å": 0.01, "largest_move_of_a_host_atom_Å": 0.09, "the_cell's_moment_μB": 0, "highest_filled_orbital": {"eV": 0.14, "percent_on_the_guest": 35}, "lowest_empty_orbital": {"eV": 5.55, "percent_on_the_guest": 49}}, "0": {"is_settled": false, "nearest_atoms_Å": {"O": [2.02, 2.02, 2.02, 2.03, 2.24, 2.25]}, "guest_off_its_site_Å": 0.01, "largest_move_of_a_host_atom_Å": 0.34, "the_cell's_moment_μB": 1, "moment_on_the_guest_μB": 0.59, "highest_filled_orbital": {"eV": 2.91, "percent_on_the_guest": 46}, "lowest_empty_orbital": {"eV": 5.67, "percent_on_the_guest": 56}}, "-1": {"is_settled": false, "nearest_atoms_Å": {"O": [2.03, 2.03, 2.03, 2.03, 2.62, 2.63]}, "guest_off_its_site_Å": 0.0, "largest_move_of_a_host_atom_Å": 0.73, "the_cell's_moment_μB": 0, "highest_filled_orbital": {"eV": 2.86, "percent_on_the_guest": 55}, "lowest_empty_orbital": {"eV": 6.83, "percent_on_the_guest": 55}}, "-3": {"is_settled": false, "nearest_atoms_Å": {"O": [2.01, 2.02, 2.6], "Mg": [2.45, 2.5], "Al": [2.54]}, "guest_off_its_site_Å": 1.07, "largest_move_of_a_host_atom_Å": 0.7, "the_cell's_moment_μB": 0, "highest_filled_orbital": {"eV": 3.61, "percent_on_the_guest": 52}, "lowest_empty_orbital": {"eV": 8.18, "percent_on_the_guest": 5}}}}, "DD-RSH-CAM": {"moments_and_shares": "Hirshfeld's and Voronoi's, in our DFT code", "nearest_atoms_of_the_replaced_atom_Å": {"O": [1.91, 1.91, 1.91, 1.91, 1.91, 1.91]}, "by_charge": {"+3": {"is_settled": false, "nearest_atoms_Å": {"O": [1.89, 1.9, 1.96, 1.96, 1.99, 1.99]}, "guest_off_its_site_Å": 0.05, "largest_move_of_a_host_atom_Å": 0.28, "the_cell's_moment_μB": 2, "moment_on_the_guest_μB": 0.26, "highest_filled_orbital": {"eV": -0.18, "percent_on_the_guest": 0}, "lowest_empty_orbital": {"eV": 3.29, "percent_on_the_guest": 9}}, "+2": {"is_settled": false, "nearest_atoms_Å": {"O": [1.92, 1.92, 1.92, 1.93, 1.97, 1.97]}, "guest_off_its_site_Å": 0.0, "largest_move_of_a_host_atom_Å": 0.11, "the_cell's_moment_μB": 1, "moment_on_the_guest_μB": 0.58, "highest_filled_orbital": {"eV": -0.15, "percent_on_the_guest": 0}, "lowest_empty_orbital": {"eV": 3.03, "percent_on_the_guest": 51}}, "+1": {"is_settled": false, "nearest_atoms_Å": {"O": [1.98, 1.98, 1.98, 1.98, 1.99, 1.99]}, "guest_off_its_site_Å": 0.01, "largest_move_of_a_host_atom_Å": 0.08, "the_cell's_moment_μB": 0, "highest_filled_orbital": {"eV": 0.01, "percent_on_the_guest": 30}, "lowest_empty_orbital": {"eV": 8.09, "percent_on_the_guest": 50}}, "0": {"is_settled": false, "nearest_atoms_Å": {"O": [2.01, 2.01, 2.01, 2.01, 2.24, 2.24]}, "guest_off_its_site_Å": 0.0, "largest_move_of_a_host_atom_Å": 0.34, "the_cell's_moment_μB": 1, "moment_on_the_guest_μB": 0.63, "highest_filled_orbital": {"eV": 2.79, "percent_on_the_guest": 43}, "lowest_empty_orbital": {"eV": 8.32, "percent_on_the_guest": 57}}, "-1": {"is_settled": false, "nearest_atoms_Å": {"O": [2.02, 2.02, 2.03, 2.03, 2.61, 2.61]}, "guest_off_its_site_Å": 0.0, "largest_move_of_a_host_atom_Å": 0.72, "the_cell's_moment_μB": 0, "highest_filled_orbital": {"eV": 3.02, "percent_on_the_guest": 55}, "lowest_empty_orbital": {"eV": 9.52, "percent_on_the_guest": 55}}, "-2": {"is_settled": false, "nearest_atoms_Å": {"O": [2.18, 2.19, 2.21, 2.21, 2.62, 2.62]}, "guest_off_its_site_Å": 0.01, "largest_move_of_a_host_atom_Å": 0.74, "the_cell's_moment_μB": 1, "moment_on_the_guest_μB": 0.75, "highest_filled_orbital": {"eV": 4.27, "percent_on_the_guest": 54}, "lowest_empty_orbital": {"eV": 9.89, "percent_on_the_guest": 11}}, "-3": {"is_settled": false, "nearest_atoms_Å": {"O": [2.0, 2.01, 2.61], "Mg": [2.46, 2.5], "Al": [2.57]}, "guest_off_its_site_Å": 1.07, "largest_move_of_a_host_atom_Å": 0.66, "the_cell's_moment_μB": 0, "highest_filled_orbital": {"eV": 4.15, "percent_on_the_guest": 54}, "lowest_empty_orbital": {"eV": 10.32, "percent_on_the_guest": 4}}}}}, "structure": {"host": {"relaxed_in": "r²SCAN", "relaxed_by": "our DFT code", "origin_choice": 2, "cell": {"a": 8.085}, "sites": [["Mg", "8a", 0.125, 0.125, 0.125], ["Al", "16d", 0.5, 0.5, 0.5], ["O", "32e", 0.2636, 0.2636, 0.2636]], "starting_structure": "a measured one from the Crystallography Open Database"}, "defect_in_r²SCAN": {"supercell_vectors_Å": [[-8.085, -4.042, 4.042], [-4.042, 4.042, 8.085], [-4.042, 8.085, -4.042]], "the_16_nearest_atoms_from_the_guest_by_charge_Å": {"+2, not settled": [["O", 1.98, 0.15, 0.14], ["O", -0.15, -0.14, -1.98], ["O", 0.13, 0.15, 1.98], ["O", -0.16, -1.98, -0.15], ["O", -1.99, -0.14, -0.14], ["O", 0.14, 1.99, 0.15], ["Al", 2.08, 0.01, 2.09], ["Al", -0.02, -2.08, -2.09], ["Al", 2.08, 2.1, 0.01], ["Al", -2.09, 0.0, -2.09], ["Al", -2.1, -2.09, -0.01], ["Al", 0.0, 2.1, 2.09], ["O", -1.92, -1.9, -1.91], ["O", 1.9, 1.91, 1.91], ["Mg", 1.03, -3.05, 1.04], ["Mg", 3.06, -1.04, -1.04]], "+1, not settled": [["O", 0.15, 0.15, 2.01], ["O", -2.01, -0.15, -0.15], ["O", 2.01, 0.15, 0.15], ["O", -0.15, -2.01, -0.16], ["O", -0.15, -0.15, -2.01], ["O", 0.15, 2.01, 0.15], ["Al", 2.08, 0.03, 2.07], ["Al", 0.02, 2.08, 2.08], ["Al", 2.08, 2.08, 0.02], ["Al", -2.08, -0.03, -2.08], ["Al", -2.08, -2.08, -0.03], ["Al", -0.03, -2.08, -2.08], ["O", 1.93, 1.93, 1.93], ["O", -1.93, -1.93, -1.93], ["Mg", 1.03, -3.05, 1.03], ["Mg", -1.03, -1.03, 3.05]], "0, not settled": [["O", -0.16, -0.18, -2.03], ["O", 2.03, 0.22, 0.16], ["O", -2.04, -0.18, -0.16], ["O", 0.16, 0.22, 2.03], ["O", -0.21, -2.23, -0.2], ["O", 0.2, 2.26, 0.21], ["Al", -2.07, -0.04, -2.07], ["Al", 2.07, 0.07, 2.07], ["Al", -0.04, -2.09, -2.06], ["Al", -2.06, -2.09, -0.04], ["Al", 2.06, 2.13, 0.04], ["Al", 0.04, 2.13, 2.06], ["Mg", 3.02, -1.0, -1.01], ["Mg", -1.01, -1.0, 3.02], ["Mg", 1.01, 1.04, -3.02], ["Mg", -3.02, 1.04, 1.01]], "-1, not settled": [["O", -2.03, -0.27, -0.17], ["O", 0.18, 0.26, 2.03], ["O", -0.17, -0.27, -2.03], ["O", 2.03, 0.26, 0.17], ["O", -0.29, -2.6, -0.29], ["O", 0.3, 2.6, 0.3], ["Al", -2.06, -0.11, -2.07], ["Al", 2.07, 0.1, 2.07], ["Al", 0.06, 2.17, 2.06], ["Al", 2.06, 2.17, 0.05], ["Al", -2.06, -2.18, -0.06], ["Al", -0.05, -2.18, -2.06], ["Mg", -2.97, 1.0, 0.98], ["Mg", 0.98, 1.0, -2.97], ["Mg", -0.97, -1.01, 2.97], ["Mg", 2.97, -1.01, -0.98]], "-3, not settled": [["O", 1.08, 1.7, 0.27], ["O", -1.63, -1.21, -0.26], ["Mg", -0.39, 2.17, -1.02], ["Mg", -2.27, 0.2, 0.99], ["Al", 0.69, 1.19, 2.12], ["O", 0.41, -1.15, -2.31], ["O", 0.94, -0.63, 2.39], ["Al", -1.38, -0.94, -2.09], ["O", 2.82, -0.62, 0.22], ["O", -1.54, 1.11, -2.23], ["O", -1.31, 1.36, 2.27], ["Al", 2.81, 1.2, 0.07], ["O", 0.44, -3.08, -0.21], ["Al", -1.36, -2.98, -0.05], ["Mg", 1.61, 0.17, -2.9], ["Al", 2.69, -0.81, 2.03]]}}}, "notes": {"on all the methods": ["Charges from +3 to −3 were calculated, in a supercell of 84 atoms whose images lie 9.9 Å apart. There, at one mean-value k-point, away from Γ, VASP relaxed 26 defect structures with PBEsol, and then, with r²SCAN, the best at each charge that the defect held. A relaxation stops, often at its first step in the second functional, once it is predicted to gain under 4 meV more in the first or 8 meV in the second (16 after its first step), and that gain is counted. One that runs out of steps may have up to 50 meV left. The size correction (after Kumagai and Oba) uses a static permittivity of 8.0.", "Only the nearest neighbours are listed, so longer bonds may be left out.", "Every value leaves out spin–orbit coupling, which in r²SCAN hardly changes the host's gap. It is strong in the 5d shell of Pt, so any level or spin that involves that shell is less sure.", "The host was relaxed with its symmetry kept. On a coarser k-mesh that both codes took, VASP's gap with the supercell's PAW files differs from our DFT code's in HSE06 by −0.018 eV (−0.3%), and in DD-RSH-CAM by −0.079 eV (−0.9%). The conduction-band bottom is set by our DFT code's gap, so depths below it from VASP's cells would change by as much against VASP's own.", "DD-RSH-CAM's share of exact exchange comes from the electronic permittivity in r²SCAN, and wasn't made self-consistent. Fitted to the screening in the random-phase approximation on r²SCAN's bands, its inverse range is 1.50 Å⁻¹.", "The search can miss a lower structure. In the quickest 59 settled defects of a random sample, twelve further random starting structures at each charge that they held lowered the least energy at some Fermi level by over 0.1 eV in 8, in r²SCAN's first supercell, and by up to 1.3 eV (26% of that gap). This record's search had no such random structures.", "To scale any error here, 0.1 eV is 1.4% of this crystal's gap in HSE06. The tests and other runs of ours that the methods' notes cite mostly used earlier builds of the programs."], "on r²SCAN": ["At a charge of +3, HSE06's search found another spin lower, by up to 0.26 eV. That may not have been run or counted in r²SCAN, so its energy there may be too high, and a level wrong or missing.", "The band edges are HSE06's, by our DFT code, 7.2 eV apart, with the top placed by VASP. Aligned by the mean electrostatic potential, HSE06's valence-band top lies 0.86 eV below r²SCAN's, and its conduction-band bottom 0.11 eV above r²SCAN's, whose gap is 6.20 eV with the supercell's settings. Unless it is said below, a deep level stays put while those edges move, so its depth changes by that edge's shift.", "The defect's levels aren't settled, since at a charge of −1 a run didn't finish or didn't settle.", "The study goes on without counting those runs of the defect, so none of the numbers below is settled. As the Fermi level rises through the gap, the defect's charge goes from +2 to +1, then 0, then −1, then −3. (+2/+1) lies 0.25 eV above the valence-band top and 6.93 eV below the conduction-band bottom. (+1/0) lies 4.05 eV above the valence-band top and 3.14 eV below the conduction-band bottom. (0/−1) lies 4.63 eV above the valence-band top and 2.55 eV below the conduction-band bottom. (−1/−3) lies 6.15 eV above the valence-band top and 1.03 eV below the conduction-band bottom. It takes more than one electron at once, but there the charge −2 lies 0.03 eV higher, so near that a negative U isn't shown.", "At a charge of +1, it has 6 O at 2.02 Å, where Al had 6 O at 1.92 Å. At a charge of 0, with one unpaired electron and 61% of the atoms' spin on one Pt, it has 6 O at 2.05 to 2.28 Å, where Al had 6 O at 1.92 Å. At a charge of +2, with one unpaired electron and 34% of the atoms' spin on one Pt, it has 6 O at 1.99 Å, where Al had 6 O at 1.92 Å. At a charge of −1, it has 4 O at 2.05 Å, where Al had 6 O at 1.92 Å (of which 2 O are now 2.63 Å away), and 2 O atoms have moved 0.7 Å away from the defect's site. At a charge of −3, it has 2 O at 2.04 Å and 1 Mg at 2.43 Å, where Al had 6 O at 1.92 Å (of which 4 O are now 2.61 to 3.11 Å away), and lies 1.1 Å off the site, and one O atom has moved 0.7 Å away from the defect's site.", "Formation energy, not settled: 1.33 eV with the Fermi level in mid-gap (−2.51 eV at the valence-band top and −2.83 eV at the conduction-band bottom), under the conditions of growth that favour the defect most, with chemical potentials, counted from the elements at 0 K, of 0.00 eV for Pt and −6.76 eV for Al, in equilibrium with O₂ gas at 1000 K and 1 bar, elemental Pt and solid Mg₆PtO₈ from our own calculations. Where the energy is below zero, the defect would form until it had moved the Fermi level.", "At a charge of 0 the defect can capture a hole from the valence-band top, which frees 4.05 eV. Its luminescence isn't settled, since its levels aren't, so these numbers are only for information. The atoms then move, by 1.8 amu^½ Å in mass-weighted distance, and give 1.71 eV to phonons, so the emission peaks at 2.33 eV. Of that relaxation, 0.44 eV is the correction for the cell's size, mostly for the ions' polarisation beyond it. The motion and its forces are only those within the cell. By the forces that set off that motion, the phonons' mean energy is 61 meV, and so the Huang–Rhys factor is 28. That makes the band 0.76 eV wide at half its height in the cold, and 0.84 eV at 300 K. The two states' parabolas cross 0.79 eV up, which is the classical barrier to capture without light. Any error in HSE06's gap passes into these energies.", "At a charge of −1 at least one starting structure didn't settle, or moved atoms too far out for this cell, and is left out. Where Pt has a partly filled d or f shell, its levels are less sure, since r²SCAN misplaces such a shell. That near the valence-band top, and at so high a charge, (+2/+1) may not lie in the gap at all, given the error of the correction for the cell's size.", "The chemical potentials rest on energies at 0 K in r²SCAN, by our DFT code, of the elements, the host and any competing phases, each relaxed within its symmetry and searched for lower magnetic states in small cells. Those phases were picked from lists of known and predicted crystals by earlier calculations and learned potentials' estimates, so one may have been missed. Unmeasured cells that seem to be only the host with a little of the guest weren't counted.", "The potentials depend on a compound of which our lists have no measured structure. If it isn't really so stable, the defect would usually cost less."], "on HSE06": ["The defect's levels aren't settled, since at a charge of −1 a run didn't finish or didn't settle. The study goes on without counting those runs of the defect, so none of the numbers below is settled.", "Our DFT code then relaxed the perfect cell and eight of the defect's structures in HSE06, on the same lattice. The perfect cell's atoms hardly moved. The valence-band top and the gap of 7.18 eV are HSE06's by our DFT code for the crystal's own cell, whose atoms were relaxed likewise, but on a k-mesh and with its symmetry kept. That hardly changed the gap.", "At each structure's end our DFT code searched for a lower electronic state, with the net spin free. The atoms were held in that search, so it can miss a state that is lower only once they have moved. At a charge of +3 the state that counts is that search's, with two unpaired electrons, and lies 0.26 eV below the state with no net spin from which the search began, which is part of its gain on relaxing.", "At a charge of +3 the defect was also relaxed from the structure and spin that it has in DD-RSH-CAM, which gave no clearly lower state that it holds tightly.", "As the Fermi level rises through the gap, the defect's charge goes from +1 to 0, then −1, then −3. (+1/0) lies 4.01 eV above the valence-band top and 3.17 eV below the conduction-band bottom. (0/−1) lies 4.46 eV above the valence-band top and 2.72 eV below the conduction-band bottom. (−1/−3) lies 6.16 eV above the valence-band top and 1.02 eV below the conduction-band bottom. It takes more than one electron at once, but there the charge −2 lies 0.04 eV higher, so near that a negative U isn't shown.", "Counting from the valence-band top, the study from r²SCAN's energies, in the same gap, has (+2/+1) at 0.25 eV; (+1/0) at 4.05 eV; (0/−1) at 4.63 eV; (−1/−3) at 6.15 eV.", "At a charge of +1, it has 6 O at 2.00 Å, where Al had 6 O at 1.92 Å. At a charge of 0, with one unpaired electron and 59% of the atoms' spin on one Pt, it has 6 O at 2.02 to 2.25 Å, where Al had 6 O at 1.92 Å. At a charge of −1, it has 4 O at 2.03 Å, where Al had 6 O at 1.92 Å (of which 2 O are now 2.62 Å away), and 2 O atoms have moved 0.7 Å away from the defect's site. At a charge of −3, it has 2 O at 2.02 Å and 1 Mg at 2.45 Å, where Al had 6 O at 1.92 Å (of which 4 O are now 2.60 to 3.10 Å away), and lies 1.1 Å off the site.", "The defect's own relaxation in HSE06 gained 0.41 eV at +3, 0.11 eV at +2, 0.06 eV at +1, 0.04 eV at 0, 0.03 eV at −1, 0.02 eV at −2 and 0.02 eV at −3.", "At a charge of 0 the defect can capture a hole from the valence-band top, which frees 4.01 eV. Its luminescence isn't settled, since its levels aren't, so these numbers are only for information. The atoms then move, by 1.9 amu^½ Å in mass-weighted distance, and give 1.80 eV to phonons, so the emission peaks at 2.21 eV. Of that relaxation, 0.44 eV is the correction for the cell's size, mostly for the ions' polarisation beyond it. The motion and its forces are only those within the cell. By the forces that set off that motion, the phonons' mean energy is 63 meV, and so the Huang–Rhys factor is 29. That makes the band 0.79 eV wide at half its height in the cold, and 0.87 eV at 300 K. The two states' parabolas cross 0.67 eV up, which is the classical barrier to capture without light. Any error in HSE06's gap passes into these energies.", "At a charge of −1 at least one starting structure didn't settle, or moved atoms too far out for this cell, and is left out. Where Pt has a partly filled d or f shell, its levels are less sure, since its starting structures and spins come from semilocal functionals, and a hybrid too can misplace such a shell."], "on DD-RSH-CAM": ["The defect's levels aren't settled, since at a charge of −1 a run didn't finish or didn't settle. The study goes on without counting those runs of the defect, so none of the numbers below is settled.", "Our DFT code then relaxed the perfect cell and seven of the defect's structures in DD-RSH-CAM, on the same lattice. The perfect cell's atoms moved by up to 0.01 Å, which gained 0.05 eV, and the defect's structures were given the same moves beforehand. The valence-band top and the gap of 9.24 eV are DD-RSH-CAM's by our DFT code for the crystal's own cell, whose atoms were relaxed likewise, but on a k-mesh and with its symmetry kept. That narrowed the gap by 0.02 eV. DD-RSH-CAM's share of exact exchange falls from 100% at short range to 34% at long range, which is the inverse of the crystal's electronic permittivity, and is half way between at 0.3 Å.", "At each structure's end our DFT code searched for a lower electronic state, with the net spin free. The atoms were held in that search, so it can miss a state that is lower only once they have moved. At a charge of +3 the state that counts is that search's, with two unpaired electrons, and lies 0.93 eV below the state with no net spin from which the search began, which is part of its gain on relaxing.", "As the Fermi level rises through the gap, the defect's charge goes from +3 to +2, then +1, then 0, then −1, then −2, then −3. (+3/+2) lies 0.05 eV above the valence-band top and 9.18 eV below the conduction-band bottom. (+2/+1) lies 0.69 eV above the valence-band top and 8.54 eV below the conduction-band bottom. (+1/0) lies 5.21 eV above the valence-band top and 4.02 eV below the conduction-band bottom. (0/−1) lies 5.85 eV above the valence-band top and 3.39 eV below the conduction-band bottom. (−1/−2) lies 7.50 eV above the valence-band top and 1.73 eV below the conduction-band bottom. (−2/−3) lies 7.69 eV above the valence-band top and 1.55 eV below the conduction-band bottom.", "Counting from the valence-band top, the study from r²SCAN's energies, in HSE06's gap of 7.2 eV, has (+2/+1) at 0.25 eV; (+1/0) at 4.05 eV; (0/−1) at 4.63 eV; (−1/−3) at 6.15 eV. That puts (+2/+1) 6.93 eV, (+1/0) 3.14 eV, (0/−1) 2.55 eV and (−1/−3) 1.03 eV below HSE06's conduction-band bottom.", "At a charge of +1, it has 6 O at 1.98 Å, where Al had 6 O at 1.91 Å. At a charge of +2, with one unpaired electron and 57% of the atoms' spin on one Pt, it has 6 O at 1.92 to 1.97 Å, where Al had 6 O at 1.91 Å. At a charge of 0, with one unpaired electron and 62% of the atoms' spin on one Pt, it has 6 O at 2.01 to 2.24 Å, where Al had 6 O at 1.91 Å. At a charge of +3, with two unpaired electrons and 73% of the atoms' spin on two O, it has 6 O at 1.89 to 1.99 Å, where Al had 6 O at 1.91 Å. At a charge of −1, it has 4 O at 2.03 Å, where Al had 6 O at 1.91 Å (of which 2 O are now 2.61 Å away), and 2 O atoms have moved 0.7 Å away from the defect's site.", "The defect's own relaxation in DD-RSH-CAM gained 1.60 eV at +3, 0.28 eV at +2, 0.11 eV at +1, 0.06 eV at 0, 0.05 eV at −1, 0.04 eV at −2 and 0.06 eV at −3.", "At a charge of 0 the defect can capture a hole from the valence-band top, which frees 5.21 eV. Its luminescence isn't settled, since its levels aren't, so these numbers are only for information. The atoms then move, by 1.9 amu^½ Å in mass-weighted distance, and give 1.97 eV to phonons, so the emission peaks at 3.24 eV. Of that relaxation, 0.46 eV is the correction for the cell's size, mostly for the ions' polarisation beyond it. The motion and its forces are only those within the cell. By the forces that set off that motion, the phonons' mean energy is 65 meV, and so the Huang–Rhys factor is 30. That makes the band 0.84 eV wide at half its height in the cold, and 0.91 eV at 300 K. The two states' parabolas cross 1.3 eV up, which is the classical barrier to capture without light. Any error in DD-RSH-CAM's gap passes into these energies.", "At a charge of −1 at least one starting structure didn't settle, or moved atoms too far out for this cell, and is left out. Where Pt has a partly filled d or f shell, its levels are less sure, since its starting structures and spins come from semilocal functionals, and a hybrid too can misplace such a shell. That near the valence-band top, and at so high a charge, (+3/+2) may not lie in the gap at all, given the error of the correction for the cell's size."]}, "run_times": ["HSE06 single point, with a search for lower states, in our DFT code, 2 runs (84 atoms): 116 to 163 s each on 8 vCPUs (AMD EPYC).", "HSE06 relaxation, with a search for lower states, in our DFT code, 9 runs (84 atoms): 75 to 3,990 s each on 8 vCPUs (AMD EPYC, Intel Xeon).", "HSE06 band edges of the host in our DFT code (14 atoms): 12 s on 16 vCPUs (AMD EPYC).", "HSE06 relaxation of the host's own cell in our DFT code (14 atoms): 20 s on 8 vCPUs (AMD EPYC).", "HSE06 band edges of the host in our DFT code (14 atoms): 80 s on 8 vCPUs (Intel Xeon).", "DD-RSH-CAM single point, with a search for lower states, in our DFT code, 2 runs (84 atoms): 185 to 335 s each on 8 vCPUs (AMD EPYC).", "DD-RSH-CAM relaxation, with a search for lower states, in our DFT code, 8 runs (84 atoms): 305 to 19,907 s each on 8 vCPUs (AMD EPYC, Intel Xeon).", "DD-RSH-CAM band edges of the host in our DFT code (14 atoms): 18 s on 16 vCPUs (AMD EPYC).", "DD-RSH-CAM relaxation of the host's own cell in our DFT code (14 atoms): 108 s on 8 vCPUs (Intel Xeon).", "DD-RSH-CAM band edges of the host in our DFT code (14 atoms): 52 s on 8 vCPUs (AMD EPYC)."]}